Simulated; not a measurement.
{"formula": "Ca4MgF10", "space_group": "I4/m", "property": "Seebeck coefficient against doping and temperature", "of": {"carriers": "holes"}, "method": {"name": "Boltzmann equation at a constant relaxation time, on r²SCAN's bands with spin–orbit coupling", "program": "The DFT code and BoltzTraP2 26.3.1", "known_error": "In our only tests with gaps over 1 eV in r²SCAN, on three oxides and TiCoSb, whose gaps reach 2.2 eV, it fell short of all 14 measured coefficients, typically by a third."}, "notes": ["BoltzTraP2 interpolated the bands from 169 k-points that symmetry leaves distinct, and misses further points near the edges by about 3 meV.", "Each mass is that of one parabolic band with as many holes and the same conductivity or Seebeck coefficient.", "The values without an axis are for grains of all orientations side by side.", "While one sign of carrier conducts, the coefficient depends on how the relaxation time changes with energy, and not on its length. The second set of values has scattering in proportion to the density of states, which in doped crystals missed measurements by more, nearly always falling short, and sometimes had the wrong sign.", "Doping only moves the Fermi level in the static crystal's bands, which is crude at 10²¹ per cm³. Phonon drag and polarons are left out, and whether the crystal can be so doped or so heated isn't calculated.", "The remaining notes are on the crystal's structure and ground state.", "The gap of a halide in r²SCAN is typically 25 to 35% too narrow, by our tests."], "caution": "Some of these results are doubtful; see the notes after them.", "values": {"net_doping_per_cm3": [1e+18, 1e+19, 1e+20, 1e+21], "seebeck_coefficient_microvolt_per_K": {"300 K": [741, 542, 346, 160], "600 K": [822, 624, 426, 232], "900 K": [875, 677, 479, 283]}, "seebeck_coefficient_with_scattering_by_density_of_states_microvolt_per_K": {"300 K": [686, 488, 292, 114], "600 K": [770, 572, 374, 181], "900 K": [821, 623, 425, 228]}, "seebeck_coefficient_by_axis_microvolt_per_K": {"a": {"300 K": [737, 539, 342, 157], "600 K": [815, 617, 419, 224], "900 K": [863, 665, 466, 270]}, "c": {"300 K": [746, 548, 351, 165], "600 K": [832, 634, 436, 242], "900 K": [890, 692, 494, 299]}}, "conductivity_over_relaxation_time_1e18_per_ohm_m_s": {"300 K": [0.012, 0.12, 1.1, 11], "600 K": [0.0086, 0.086, 0.86, 8.1], "900 K": [0.0063, 0.063, 0.63, 6.0]}, "conductivity_over_relaxation_time_by_axis_1e18_per_ohm_m_s": {"a": {"300 K": [0.011, 0.11, 1.0, 9.5], "600 K": [0.0076, 0.076, 0.75, 7.1], "900 K": [0.0053, 0.053, 0.53, 5.0]}, "c": {"300 K": [0.013, 0.13, 1.3, 13], "600 K": [0.011, 0.11, 1.1, 10], "900 K": [0.0083, 0.083, 0.83, 8.0]}}, "fermi_level_below_the_valence_band_top_eV": {"300 K": [-0.16, -0.1, -0.04, 0.03], "600 K": [-0.38, -0.26, -0.14, -0.02], "900 K": [-0.63, -0.45, -0.27, -0.09]}, "conductivity_mass_in_electron_masses": {"300 K": [2.4, 2.5, 2.5, 2.7], "600 K": [3.3, 3.3, 3.3, 3.5], "900 K": [4.5, 4.5, 4.5, 4.7]}, "seebeck_mass_in_electron_masses": {"300 K": [6.8, 6.8, 6.8, 6.7], "600 K": [6.4, 6.4, 6.4, 6.3], "900 K": [6.4, 6.4, 6.4, 6.4]}, "highest_power_factor_over_relaxation_time_1e10_W_per_m_K2_s": {"300 K": 27, "600 K": 44, "900 K": 48}, "doping_at_that_power_factor_per_cm3": {"300 K": 1e+21, "600 K": 1e+21, "900 K": 1e+21}, "seebeck_coefficient_at_that_power_factor_microvolt_per_K": {"300 K": 160, "600 K": 232, "900 K": 283}, "gap_of_these_bands_eV": 7.74}, "structure": {"cell": {"a": 8.444, "c": 5.347}, "sites": [["Ca", "8h", 0.2028, 0.3992, 0], ["Mg", "2a", 0, 0, 0], ["F", "4d", 0, 0.5, 0.25], ["F", "16i", 0.0969, 0.1913, 0.2391]], "relaxed_in": "r²SCAN", "starting_structure": "a calculated one from the Alexandria database"}, "ground_state": {"method": "r²SCAN", "program": "dft", "energy_above_hull_meV_per_atom": 55, "magnetic_order": "none"}, "notes_on_the_results": {"notes": ["The bands have a gap of 7.74 eV, against a gap of 7.74 eV without spin–orbit coupling.", "Within 0.3 eV of their top, the valence bands have maxima at the zone-boundary point k = (1, 0, 0) (one valley), at the zone-boundary point k = (0.5, 0.5, 0) (2 valleys), at a point near k = (0.18, 0.49, 0) (4 valleys, 0.07 eV lower), at a point near k = (0.26, 0.19, 0) (4 valleys, 0.26 eV lower) and further off at other points. Here k is in the reciprocal axes of the conventional cell. Valleys with a barrier of under 15 meV between them count as one.", "The highest power factor is sought among the dopings of 10¹⁷ to 10²¹ per cm³ that give the coefficient the carriers' own sign, and leave the Fermi level within 0.5 eV of the gap. At 300, 600 and 900 K it is still rising at one of those limits."]}, "run_times": {"this_property": ["r²SCAN+SOC single point with band energies, 3 runs (15 atoms, 45 k-points): from 14 s (bands at 3 k-points) to 45 s (bands at 164 k-points) on 16 vCPUs (Intel Xeon), summing to 85 s.", "BoltzTraP2, band interpolation and Boltzmann transport (15 atoms, 17 bands, 169 irreducible k-points): 8 s on 4 vCPUs (AMD EPYC).", "BoltzTraP2, band interpolation and search for valleys (15 atoms, 17 bands, 169 irreducible k-points): 3 s on 4 vCPUs (AMD EPYC).", "Together these used 23 vCPU-minutes."]}}